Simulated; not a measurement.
{"formula": "Mg2SnSiP4", "space_group": "I-4", "property": "vacancy", "of": {"defect": "Si vacancy", "ends_as": "P on Si's site beside a vacancy of P", "charge": 0}, "method": {"name": "r²SCAN supercell, relaxed in a fixed cell", "program": "dft", "known_error": "In 25 pure metals the vacancy's energy was 0.3 eV from the measured one on average and up to 1.1 eV off, and five vacancies other than O's in compounds with a gap were 0.2 to 1.1 eV too low; no alloy or metallic compound was checked, and of magnetic compounds only two oxides, whose O vacancies were 0.3 and 0.9 eV too high."}, "notes": ["It is in a supercell of 64 atoms that repeats every 11.6 Å.", "In the compound the chemical potential of Si is at most its element's, and wherever it is lower, the vacancy costs less by as much.", "Only the neutral defect was calculated, though in a crystal with a gap a charged one may cost less.", "The values leave out spin–orbit coupling.", "The remaining notes are on the crystal's structure and ground state.", "The gap in r²SCAN is typically 20 to 30% too narrow, by our tests."], "caution": "Some of these results are doubtful; see the notes after them.", "structure": {"cell": {"a": 5.8, "c": 10.888}, "sites": [["Mg", "2a", 0, 0, 0], ["Mg", "2c", 0, 0.5, 0.25], ["Sn", "2b", 0, 0, 0.5], ["Si", "2d", 0, 0.5, 0.75], ["P", "8g", 0.2287, 0.273, 0.8661]], "relaxed_in": "r²SCAN", "starting_structure": "a calculated one from the Open Quantum Materials Database"}, "values": {"formation_energy_with_its_atom_put_in_its_element_eV": 2.4, "element_as": "Si (space group Fd-3m)", "change_of_net_moment_muB": 0.0}, "ground_state": {"method": "r²SCAN", "program": "dft", "energy_above_hull_meV_per_atom": 4, "magnetic_order": "none"}, "notes_on_the_results": {"notes": ["With no atom moved, it would take 6.18 eV in a run without spin, and perhaps far less with spin.", "Relaxing moves the nearest atoms: 4 P by between 2.14 Å inwards and 0.06 Å outwards. One P atom moves into the empty site and leaves its own, so the defect is an antisite beside a vacancy of P. The distances that shorten by 0.4 Å or more, to under 3.6 Å, are 3 P–P from 3.68 to 2.23 Å, 1 Mg–Sn from 3.98 to 3.52 Å and 1 Mg–Sn from 4.10 to 3.56 Å.", "The crystal's gap in r²SCAN is 1.97 eV, and the vacancy leaves 2.0 electrons in it, about 0.3 eV above the valence band.", "A learned potential (PET-OMat) gave DFT its first guess. It also pushed the atoms around this vacancy to look for other minima, and the lowest that it reached in that way led DFT to the form that counts. Such a search can miss a still lower one. Five further starting structures for DFT had a new bond or two between the vacancy's anions, or one anion moved into the empty site. Those gave no clearly lower form. Also relaxed: the same site from the undistorted crystal, 2.09 eV higher (its largest move is P's 0.75 Å and its shortest new contact is P–P at 2.28 Å); the same site from a starting structure with bonded anions, 3.02 eV higher (its largest move is P's 0.74 Å and its shortest new contact is P–P at 2.36 Å)."]}, "run_times": {"this_property": ["The learned potential PET-OMat, relaxations of a supercell with a vacancy (63 atoms, 1 defect position): 92 s on 16 vCPUs (AMD EPYC).", "r²SCAN relaxation in a fixed cell, 8 runs (9 k-points): from 33 s (64 atoms, 6 steps) to 69 s (63 atoms, 12 steps) on 16 vCPUs (AMD EPYC), summing to 6.0 min.", "r²SCAN single point, 16 runs (63 atoms): from 13 s (9 k-points) to 52 s (9 k-points, spin-polarised) on 16 vCPUs (AMD EPYC), summing to 9.4 min.", "r²SCAN single point, 2 runs (8 atoms): 8 s (72 k-points) and 9 s (128 k-points) on 4 vCPUs (AMD EPYC).", "Together these used 4.5 vCPU-hours.", "Its runs, timed or not, include those on the perfect crystal, but not any shared ones behind its element's energy."]}}